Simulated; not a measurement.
{"formula": "K4MnMo4O15", "space_group": "P-3", "property": "altermagnetism and spin splitting", "method": {"name": "r²SCAN+U (U = 1.7 eV on Mn and 2.7 eV on Mo)", "program": "dft", "known_error": "Its classing of a given order agreed with a second analysis for all 137 antiferromagnets in our tests, so it is as sure as the calculated order and structure."}, "notes": ["In the calculated order, spins are opposed in all of the Mn–Mn pairs at 6.02 Å and in none at 8.17 Å. The real crystal's pattern can be another.", "The remaining notes are on the crystal's structure and ground state.", "In our tests on oxides of divalent Mn or Ni, the gap in r²SCAN with a U was mostly too narrow, by up to 1.8 eV.", "r²SCAN+U can choose the wrong magnetic order, or give one to a crystal that really has none."], "structure": {"cell": {"a": 10.374, "c": 8.169}, "sites": [["K", "1a", 0, 0, 0], ["K", "1b", 0, 0, 0.5], ["K", "6g", 0.0889, 0.3917, 0.1384], ["Mn", "2d", "1/3", "2/3", 0.464], ["Mo", "2d", "1/3", "2/3", 0.8599], ["Mo", "6g", 0.0178, 0.3406, 0.6391], ["O", "6g", 0.0085, 0.2172, 0.7916], ["O", "6g", 0.017, 0.2744, 0.4437], ["O", "6g", 0.1409, 0.6361, 0.3388], ["O", "6g", 0.1757, 0.6548, 0.9511], ["O", "6g", 0.1875, 0.519, 0.6622]], "relaxed_in": "r²SCAN+U (U = 1.7 eV on Mn and 2.7 eV on Mo)", "starting_structure": "a calculated one from the Materials Project"}, "values": {"is_altermagnet": false, "largest_spin_moment_within_a_sphere_μB": 4.19}, "ground_state": {"method": "r²SCAN+U", "program": "dft", "energy_above_hull_meV_per_atom": 0, "magnetic_order": "antiferromagnetic"}, "notes_on_the_results": {"notes": ["It isn't an altermagnet, since an inversion takes one spin's atoms to the other's, which makes the two spins' bands the same at every k-point. None of the orders that were searched is one."]}}